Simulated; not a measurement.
{"formula": "Ba5Al5Sb", "space_group": "P-6m2", "property": "relaxed structure and formation energy", "method": {"name": "r²SCAN", "program": "dft", "known_error": "On alloys and other crystals with few anions or none in our tests, it missed measured formation enthalpies by 0.05 eV per atom and volumes by 1.5% on average. Its competing phases and elements may have used any of our builds. Put on one zero, their energies agreed within 0.13 meV per atom in nine of ten, but about one magnetic run in fifty ended in another state."}, "notes": ["A learned potential took the relaxation's first steps, and DFT finished it. No distortion of lower symmetry was looked for, except any that an order of spins or orbitals brings, so the crystal may be unstable against one.", "The values with spin–orbit coupling rest on a further run, with no atom moved. All the others leave it out.", "The hull is built from a list of measured and predicted phases of these elements, in the same method. Most of those were relaxed by a learned potential and then loosely by DFT, which in a few left the potential's cell as it was.", "A label such as Ba1 counts that element's sites, in the structure's order.", "The formation energy is relative to bcc Ba, fcc Al and rhombohedral Sb.", "Our list of phases has no other structure of this formula, so none was compared."], "caution": "Some of these results are doubtful; see the notes after them.", "values": {"formation_energy_eV_per_atom": -0.541, "energy_above_hull_meV_per_atom": 0, "cohesive_energy_eV_per_atom": 3.33, "band_gap_eV": 0.0, "states_at_fermi_level_per_eV_per_atom": 0.19, "unenhanced_sommerfeld_coefficient_mJ_per_K2_per_mol_of_atoms": 0.46, "density_g_per_cm3": 4.4, "volume_Å3_per_atom": 32.33, "magnetic_order": "none", "formation_energy_with_spin_orbit_eV_per_atom": -0.542, "band_gap_with_spin_orbit_eV": 0.0, "states_at_fermi_level_with_spin_orbit_per_eV_per_atom": 0.19, "dimensions_of_bonding": 3, "is_polar": false, "nearest_neighbours_Å": {"Al–Al": 2.72, "Ba–Al": 3.49, "Ba–Sb": 3.49}, "neighbours": {"Ba1": "3 Sb at 3.49 Å, 2 Al at 3.62 Å and 6 Ba at 4.25 Å", "Ba2": "9 Al (3 at 3.49 and 6 at 3.62 Å), 1 Sb at 3.63 Å and 4 Ba (3 at 3.70 and 1 at 3.96 Å)", "Ba3": "6 Al (3 at 3.59 and 3 at 3.69 Å), 6 Ba (3 at 3.70 and 3 at 4.25 Å) and 3 Sb at 4.25 Å", "Al1": "3 Al at 2.72 Å and 7 Ba (3 at 3.49, 1 at 3.62 and 3 at 3.69 Å)", "Al2": "6 Al (2 at 2.72, 2 at 2.84 and 2 at 3.21 Å) and 6 Ba (2 at 3.59 and 4 at 3.62 Å) [icosahedron]", "Sb": "11 Ba (3 at 3.49, 2 at 3.63 and 6 at 4.25 Å)"}, "lowest_mixture_of_other_formulas": [{"formula": "Ba7Al10", "space_group": "R-3m", "share_of_atoms": 0.625, "formation_energy_eV_per_atom": -0.299, "structure_is_from": "the Materials Project"}, {"formula": "Ba5Sb3", "space_group": "P6_3/mcm", "share_of_atoms": 0.242, "formation_energy_eV_per_atom": -1.255, "structure_is_from": "the Materials Project"}, {"formula": "Ba21Al40", "space_group": "P31m", "share_of_atoms": 0.132, "formation_energy_eV_per_atom": -0.298, "structure_is_from": "the Materials Project"}], "energy_above_that_mixture_meV_per_atom": -10}, "structure": {"cell": {"a": 6.05, "c": 11.221}, "sites": [["Ba", "1a", 0, 0, 0], ["Ba", "2h", "1/3", "2/3", 0.3234], ["Ba", "2i", "2/3", "1/3", 0.2153], ["Al", "2g", 0, 0, 0.3224], ["Al", "3k", 0.8229, 0.1771, 0.5], ["Sb", "1c", "1/3", "2/3", 0]], "relaxed_in": "r²SCAN", "before_relaxation": {"source": "a calculated one, made by putting other elements into a structure from the Materials Project or the Crystallography Open Database and relaxing it with the learned potential PET-OMat", "space_group": "P-6m2", "cell": {"a": 6.083, "c": 11.194}, "sites": [["Ba", "1a", 0, 0, 0], ["Ba", "2h", "1/3", "2/3", 0.3281], ["Ba", "2i", "2/3", "1/3", 0.211], ["Al", "2g", 0, 0, 0.3201], ["Al", "3k", 0.8239, 0.1761, 0.5], ["Sb", "1c", "1/3", "2/3", 0]]}}, "notes_on_the_results": {"notes": ["The states at the Fermi level are averaged over about 0.1 eV. Its bands overlap so little that this average may be what gives it most of them, so they and the Sommerfeld coefficient are only rough.", "The relaxed crystal is itself among the listed phases, one built by analogy with a form of Ba₅TlAl₅.", "No moments survive from a start with parallel spins.", "It has no gap, as the valence and conduction bands overlap, by at least 0.14 eV.", "With spin–orbit coupling it has no gap, as the valence and conduction bands overlap by at least 0.15 eV. Without it there is none, as they overlap by at least 0.14 eV. The two overlaps come from different k-points, so a change in them needn't all be the coupling's.", "Its bands, in r²SCAN, touch or overlap only slightly, and that functional can close a real gap."]}, "run_times": {"relaxation_and_ground_state": ["The learned potential PET-MAD, first guess at the structure, which DFT may not use (11 atoms): 12 s on 4 vCPUs (AMD EPYC).", "r²SCAN single point, 4 runs (11 atoms): from 16 s (144 k-points, spin-polarised, light settings) to 23 s (32 k-points, spin-polarised) on 4 vCPUs, summing to 77 s.", "r²SCAN relaxation (11 atoms, 144 k-points, 4 steps): 11 s on 16 vCPUs (AMD EPYC).", "r²SCAN single point with band energies, 2 runs (11 atoms, 196 k-points): 16 s (bands at 192 k-points) and 17 s (bands at 86 k-points) on 16 vCPUs (AMD EPYC).", "r²SCAN single point with band energies, 2 runs (11 atoms, 196 k-points): 18 s (bands at 6 k-points) and 21 s (bands at 23 k-points) on 4 vCPUs (AMD EPYC).", "r²SCAN single point with density of states (11 atoms, 75 k-points, 600-point k-mesh for the density of states): 25 s on 4 vCPUs (AMD EPYC).", "r²SCAN+SOC single point with density of states (11 atoms, 75 k-points, 600-point k-mesh for the density of states): 25 s on 16 vCPUs (AMD EPYC).", "r²SCAN+SOC single point with band energies (11 atoms, 75 k-points, bands at 11 k-points): 13 s on 16 vCPUs (Intel Xeon).", "Together these used 32 vCPU-minutes."]}}